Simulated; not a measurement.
{"formula": "Ta3Fe2Ru", "space_group": "P4/mmm", "property": "plasma frequency and Fermi velocity", "method": {"name": "r²SCAN", "program": "The DFT code and BoltzTraP2 26.3.1", "known_error": "In our tests on 28 metals, its plasma frequencies missed the measured ones by 13% in the median and were mostly too high, most of all in the magnets Fe and FeSn, at 1.7 and 2.6 times the measured."}, "notes": ["BoltzTraP2 interpolated the bands from 1397 irreducible k-points. The sums over the Fermi surface are at 300 K, without spin–orbit coupling. The plasma frequency is Drude's, unscreened. All electrons are taken to have one mean free path λ, which isn't calculated. Correlations that make electrons heavier are left out.", "These are the figures of the magnetic order that is given, and can change much with that order.", "The remaining notes are on the crystal's structure and ground state.", "r²SCAN puts the magnetic metals Cr, Fe and Co too low in energy beside many of their compounds, so one that has been made can seem unstable, most of all where that element is among its competing phases.", "r²SCAN can give a metal moments that are too large, or that the real one lacks, and can choose the wrong order."], "values": {"plasma_frequency_eV": 4.24, "rms_fermi_velocity_1e5_m_per_s": 4.24, "resistivity_times_mean_free_path_1e-16_ohm_m2": 12.6, "lowest_plasma_frequency_eV": 3.07, "highest_plasma_frequency_eV": 4.72, "resistivity_times_mean_free_path_along_best_axis_1e-16_ohm_m2": 10.1, "resistivity_times_mean_free_path_along_worst_axis_1e-16_ohm_m2": 25.2, "spin_polarisation_of_current_percent": 32}, "structure": {"cell": {"a": 3.087, "c": 9.356}, "sites": [["Ta", "1a", 0, 0, 0], ["Ta", "2g", 0, 0, 0.324], ["Fe", "2h", 0.5, 0.5, 0.1679], ["Ru", "1d", 0.5, 0.5, 0.5]], "relaxed_in": "r²SCAN", "starting_structure": "a calculated one from the Alexandria database"}, "ground_state": {"method": "r²SCAN", "program": "dft", "energy_above_hull_meV_per_atom": 26, "magnetic_order": "ferromagnetic"}, "notes_on_the_results": {"notes": ["The plasma frequency is 4.72 eV in the ab plane and 3.07 along c, with a root mean square of 4.24.", "The resistivity times λ is 10.1 × 10⁻¹⁶ Ω m² in the ab plane and 25.2 along c, with a harmonic mean of 12.6.", "The mean plasma frequency is 3.45 eV for the majority spin and 2.48 eV for the minority spin, which add in squares. In these sums the two spins have 0.46 and 0.12 states per eV and atom, with root-mean-square velocities of 3.85 and 5.49 × 10⁵ m/s. With one relaxation time, the current's spin polarisation is 32%, in favour of the majority spin."]}, "run_times": {"this_property": ["r²SCAN single point with band energies (6 atoms, 1,024 k-points, bands at 98 k-points, spin-polarised): 21 s on 4 vCPUs (Intel Xeon).", "r²SCAN single point with band energies, 7 runs (6 atoms, 1,024 k-points, spin-polarised): from 14 s (bands at 528 k-points) to 38 s (bands at 320 k-points) on 16 vCPUs (Intel Xeon), summing to 2.5 min.", "BoltzTraP2, band interpolation and Boltzmann transport, 4 runs (6 atoms): from 10 s (11 bands, 98 irreducible k-points) to 23 s (11 bands, 1,397 irreducible k-points) on 4 vCPUs (AMD EPYC), summing to 54 s.", "Together these used 45 vCPU-minutes."]}}